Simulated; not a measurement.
{"material": "amorphous Zn₄₆Sn₂₆Ga₁₇In₁₁ oxide", "family": "amorphous oxide semiconductors", "design": {"base": "Zn", "second": "In", "second_percent": 11, "third": "Sn", "third_percent": 26, "fourth": "Ga", "fourth_percent": 17}, "nominal_atomic_percent": {"Ga": 7.08, "In": 4.58, "O": 58.33, "Sn": 10.83, "Zn": 19.17}, "method": "One cell of this glass, which learned potentials quenched from the melt and DFT then relaxed. One cell's values scatter about the glass's. Springs kept the hot anions from pairing. So fast a quench leaves more disorder than a real glass has, and the composition may really crystallise or unmix. VASP then calculated the cells in r²SCAN+rVV10 at one k-point, without spin. A cell counts as relaxed if no force is over 0.15 eV/Å. A learned potential proposes how the ions follow a strain or a field, and directions in which it slides are pinned. That can leave one cell's modulus a fifth too high. The moduli are Voigt's averages, an upper bound. Neighbours are counted within 1.32 times the cation's usual distance to its three nearest anions, and their means are over the cations. The mean bond length averages each kind of bond's median. The formation energy is from the elements' crystals and molecules, whose runs had their own cutoff and k-meshes, with no correction. The electrons' responses are plain r²SCAN's. ε∞ is from our DFT code, by perturbation theory on a 3×3×3 mesh, with the cells as VASP had relaxed them. The ions' part of κ is VASP's, with Born charges from a finite field at one k-point. The spectrum is VASP's, of independent electrons on a 3×3×3 mesh, with the empty bands raised by HSE06's shift. Tauc's line is fitted where α is 30,000 to 200,000 per cm, and no gap is given where it ends well below the cells' lowest transitions. The index is at 633 nm, from our DFT code's ε∞, with that spectrum's dispersion.", "check_against_measurements": {"summary": "Against measurements on dense films and bulk glasses of oxides and oxynitrides, this method's mean error, and its root-mean-square error in a change, were: density 1% low and 5% (45 cases); Young's modulus 18% low and 21% (29 cases); index 1% high and 3% (34 cases); dielectric constant κ 3% low and 37% (76 cases); Tauc gap 13% low and 23% (31 cases, and 1 with no value). Over amorphous materials of all sorts, they were 1% high and 2% for 50 bond lengths, and 1% high and 13% for 53 coordination numbers. No formation energy or thermal conductivity was compared. Those cases had ε∞ from VASP's finite field at one k-point, so the index and κ with our DFT code's ε∞ haven't been compared with measurements.", "properties": {"density": {"bar": "met", "least_change_taken_as_resolved": "12%"}, "Young's modulus": {"bar": "missed, with an error in a change of 21% (23% among films), against a bar of 11% and 64% for predicting no change", "least_change_taken_as_resolved": "26%"}, "refractive index": {"bar": "missed, with an error in a change of 4.1% among films, against a bar of 3.5% and 19% for predicting no change", "least_change_taken_as_resolved": "7%"}, "dielectric constant κ": {"bar": "missed, with an error in a change of 37% (45% among films), against a bar of 15% and 90% for predicting no change", "least_change_taken_as_resolved": "57%"}, "mean bond length": {"bar": "missed, with an error in a change of 2.7% among films, against a bar of 2% and 22% for predicting no change", "least_change_taken_as_resolved": "4%"}, "mean coordination number": {"bar": "missed, with an error in a change of 13% (15% among films), against a bar of 10% and 69% for predicting no change", "least_change_taken_as_resolved": "17%"}}}, "atoms_in_the_cell": {"Ga": 7, "In": 5, "O": 60, "Sn": 11, "Zn": 20}, "density_g_per_cm3": 6.136, "youngs_modulus_gpa": 120.383, "mean_coordination": 5.0, "mean_bond_length_angstrom": 2.03, "formation_energy_ev_per_atom": -1.728, "static_dielectric_constant": 13.711, "refractive_index": 2.117, "bulk_modulus_gpa": 117.412, "shear_modulus_gpa": 45.287, "electronic_dielectric_constant": 4.257, "hse06_gap_between_levels_at_gamma_ev": 2.42, "failures": [], "structure_from_the_learned_potential": {"cubic_cell_side_angstrom": 10.834, "positions_angstrom": {"Ga": [[3.861, 6.022, 8.937], [2.539, 2.321, 0.74], [9.324, 10.811, 6.315], [3.658, 2.625, 8.419], [1.925, 8.414, 2.014], [6.711, 10.044, 7.588], [9.416, 2.051, 0.64]], "In": [[3.589, 0.116, 6.238], [8.529, 7.173, 3.902], [4.511, 9.742, 10.5], [8.338, 10.358, 10.256], [3.79, 2.518, 3.976]], "O": [[2.828, 4.347, 4.754], [3.58, 9.878, 8.665], [5.627, 5.83, 2.482], [2.7, 6.804, 2.469], [4.558, 0.427, 4.212], [6.57, 2.746, 8.717], [0.986, 1.721, 10.817], [9.479, 3.919, 0.658], [7.853, 3.81, 2.827], [1.917, 9.58, 3.439], [1.326, 7.182, 5.08], [7.465, 0.278, 3.346], [10.042, 1.865, 2.365], [7.883, 5.595, 10.14], [8.183, 3.386, 6.182], [2.62, 9.734, 0.856], [9.412, 1.264, 9.851], [7.395, 8.617, 4.899], [2.75, 7.116, 7.892], [5.632, 6.099, 8.524], [9.292, 6.072, 7.838], [10.458, 1.26, 6.94], [6.056, 3.792, 0.249], [7.191, 5.963, 5.112], [9.91, 8.949, 6.226], [5.01, 0.46, 0.985], [5.849, 8.266, 0.032], [6.342, 10.767, 9.367], [9.754, 5.484, 4.458], [2.814, 4.068, 1.174], [5.315, 9.66, 6.29], [7.15, 8.156, 7.701], [8.71, 8.274, 10.029], [3.39, 6.33, 10.631], [5.448, 3.5, 5.45], [5.306, 3.059, 2.76], [0.692, 10.387, 9.218], [8.669, 10.153, 8.062], [5.126, 8.787, 3.002], [10.372, 0.069, 4.568], [9.819, 10.103, 1.036], [10.204, 3.384, 8.472], [0.697, 7.56, 0.911], [7.599, 1.404, 0.763], [0.143, 3.183, 4.524], [2.007, 2.04, 7.941], [4.519, 6.735, 5.423], [4.696, 1.594, 7.253], [0.794, 4.724, 6.537], [3.894, 2.185, 10.172], [2.063, 9.442, 6.331], [8.124, 6.939, 1.851], [10.018, 8.505, 3.302], [0.343, 7.77, 8.455], [2.495, 1.553, 2.445], [0.587, 5.022, 2.5], [7.377, 0.552, 6.268], [2.367, 1.552, 5.221], [3.619, 4.404, 7.911], [0.735, 5.348, 9.929]], "Sn": [[1.009, 5.281, 4.541], [9.251, 8.152, 8.03], [0.278, 1.544, 8.838], [5.915, 1.788, 10.516], [1.756, 5.775, 0.852], [6.559, 2.378, 6.726], [1.854, 9.017, 8.367], [6.13, 9.996, 4.321], [9.662, 4.868, 9.625], [0.493, 9.046, 4.76], [9.83, 3.83, 2.944]], "Zn": [[6.369, 4.562, 3.959], [6.398, 4.559, 9.296], [4.666, 4.496, 1.424], [6.854, 1.918, 2.572], [1.81, 3.068, 6.279], [6.263, 7.398, 6.119], [9.643, 8.018, 1.064], [9.283, 10.541, 2.904], [8.59, 5.278, 6.22], [7.542, 5.008, 1.207], [4.233, 4.908, 6.096], [6.856, 7.321, 9.559], [1.008, 5.971, 7.98], [2.988, 7.657, 5.999], [0.813, 10.53, 0.362], [6.241, 7.641, 1.756], [3.644, 10.694, 2.459], [4.328, 6.973, 3.467], [0.866, 1.399, 3.805], [10.06, 3.106, 6.444]]}}, "structure_relaxed_by_dft": {"cubic_cell_side_angstrom": 10.785, "positions_angstrom": {"Ga": [[3.879, 5.936, 8.894], [2.516, 2.274, 0.768], [9.268, 10.749, 6.261], [3.644, 2.585, 8.399], [1.91, 8.376, 1.99], [6.66, 9.995, 7.564], [9.422, 2.041, 0.627]], "In": [[3.553, 0.135, 6.23], [8.495, 7.146, 3.887], [4.491, 9.746, 10.432], [8.308, 10.328, 10.207], [3.747, 2.531, 3.901]], "O": [[2.83, 4.359, 4.698], [3.53, 9.918, 8.612], [5.614, 5.834, 2.417], [2.705, 6.769, 2.434], [4.573, 0.48, 4.239], [6.582, 2.706, 8.674], [0.942, 1.727, 10.767], [9.471, 3.916, 0.666], [7.81, 3.808, 2.821], [1.956, 9.519, 3.438], [1.353, 7.149, 5.082], [7.445, 0.29, 3.327], [10.012, 1.851, 2.37], [7.852, 5.585, 10.112], [8.152, 3.358, 6.152], [2.607, 9.675, 0.807], [9.325, 1.293, 9.764], [7.383, 8.594, 4.885], [2.777, 7.111, 7.944], [5.63, 6.031, 8.387], [9.225, 6.036, 7.813], [10.4, 1.256, 6.885], [6.02, 3.805, 0.22], [7.118, 5.941, 5.064], [9.856, 8.875, 6.187], [4.996, 0.472, 1.0], [5.708, 8.159, 10.77], [6.296, 10.711, 9.338], [9.697, 5.473, 4.48], [2.722, 3.982, 1.371], [5.255, 9.582, 6.279], [7.115, 8.113, 7.678], [8.659, 8.247, 9.994], [3.503, 5.974, 10.649], [5.414, 3.468, 5.412], [5.269, 3.084, 2.695], [0.622, 10.333, 9.177], [8.622, 10.117, 8.015], [5.088, 8.806, 2.988], [10.338, 0.052, 4.541], [9.782, 10.069, 1.027], [10.182, 3.389, 8.426], [0.723, 7.511, 0.843], [7.584, 1.403, 0.771], [0.149, 3.184, 4.492], [2.01, 1.965, 7.905], [4.493, 6.721, 5.396], [4.701, 1.564, 7.249], [0.811, 4.707, 6.515], [3.871, 2.206, 10.166], [2.024, 9.414, 6.322], [8.08, 6.952, 1.838], [10.029, 8.43, 3.261], [0.341, 7.715, 8.421], [2.469, 1.453, 2.442], [0.527, 5.074, 2.499], [7.316, 0.523, 6.184], [2.362, 1.576, 5.206], [3.551, 4.356, 7.839], [0.767, 5.309, 9.892]], "Sn": [[1.004, 5.267, 4.529], [9.208, 8.111, 7.995], [0.256, 1.536, 8.776], [5.905, 1.806, 10.492], [1.742, 5.697, 0.883], [6.531, 2.356, 6.678], [1.827, 8.995, 8.354], [6.121, 9.987, 4.341], [9.63, 4.857, 9.593], [0.508, 8.99, 4.744], [9.775, 3.822, 2.93]], "Zn": [[6.294, 4.544, 3.907], [6.428, 4.527, 9.214], [4.573, 4.591, 1.284], [6.805, 1.924, 2.574], [1.864, 3.088, 6.289], [6.22, 7.371, 6.105], [9.621, 7.979, 1.05], [9.254, 10.522, 2.877], [8.498, 5.259, 6.199], [7.441, 5.023, 1.224], [4.235, 4.895, 6.049], [6.814, 7.272, 9.507], [1.042, 5.929, 7.957], [2.996, 7.646, 6.024], [0.818, 10.488, 0.369], [6.209, 7.667, 1.731], [3.671, 10.58, 2.5], [4.323, 6.948, 3.45], [0.87, 1.388, 3.794], [10.038, 3.109, 6.389]]}}, "run_times": ["r²SCAN response to a field in our DFT code, 4 runs (101 to 103 atoms): 28 to 32 s each on one H100."]}